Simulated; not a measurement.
{"property": "binding of a point defect to a dislocation", "host": "Si", "host_structure": "diamond-cubic", "dislocation": "perfect screw dislocation", "burgers_vector": "1/2⟨110⟩, 3.85 Å long", "line": "⟨110⟩", "form": "glide set, reconstructed with a double period, which in r²SCAN lies 0.08 eV/Å above the lowest form found", "defect": "In in place of Si", "series": ["Substitutes for Si, and its vacancy, at the perfect screw dislocation (glide set) in Si, by defect", "In in place of Si at the dislocations of Si, by dislocation", "Substitutional In at the perfect screw dislocation (glide set) in diamond-cubic elements, by host"], "definition": "The defect's energy in the perfect crystal less that at its best place found at the core, each over the same cell without it, so that a positive value means attraction. The defect is defined by the atoms added and removed, and may take any shape. The main value has the Fermi level at the middle of each method's own gap, and on each side the charge that HSE06 makes stable there, among those found. The cores' own bands keep their filling.", "cell": "A periodic cell of 576 atoms, 15.4 Å long along the line, has two straight dislocations of opposite sign. Each lies 19 Å from the nearest other, and the cell was strained to cancel its mean stress, except along the line. They were begun undissociated, and the cell is too small for widely split partials. One dislocation takes the defect.", "method": "Plane-wave PAW DFT in our DFT code, at 0 K, with no vibrations or spin–orbit coupling. Every run has a cutoff of 330 eV (the middle of its fade, and below the program's default for many elements) and Gaussian smearing of 0.01 eV. r²SCAN relaxed the structures, at its own lattice. The values in HSE06 and a dielectric-dependent r²SCAN hybrid (8.5% exact exchange, which is 1/ε∞ in r²SCAN) are single points on those. Each supercell's energy follows our DFT code's search for lower electronic states, magnetic ones included. The reference is a perfect supercell of 576 atoms with the same length along the line. Forces are under 0.02 eV/Å, at the k-point (¼, ¼, ¼). Charged cells have Kumagai and Oba's correction, with r²SCAN's static permittivity (a mean of 11.7), and the two cells are aligned by the potential at the atoms farthest from the cores. A charge counts only where our own test finds its carriers bound to the defect, and not spread through the cell or along a core. A carrier that only a hybrid's own relaxation would trap is missed.", "search": "At the core the learned potential PET-MAD made 63 relaxations, from unlike sites and from random leaps. At each charge of the main search another learned potential relaxed 43 starts. DFT relaxed 20 structures: the lowest of those and some sites picked for their strain or bonding, and at other charges its own lowest and some with a bond opened. The perfect crystal was searched likewise, with 3 in DFT.", "known_errors": "This kind of calculation missed its small check against measurements. In Si, r²SCAN binds neutral O 44% and neutral B 90% more strongly than measured, and neutral Au 53% more weakly, though measurements average over sites. A weaker check of sites, mostly against images of nitride alloys, passed with 9 of 10: in eight cases in GaN, AlN and diamond (four from one experiment) r²SCAN puts the solute on the observed side of the core, as its size alone would, and in GaN it picks the dislocation that gathers more Al, but not the one that gathers more Mg. Binding energies in other hosts, and the charge levels, are unchecked. In 15 repeats, a cell with 1.8 times the atoms changed r²SCAN's binding by 0.025 eV (3%) on average, and by up to 0.08 eV (20%) for a charged dopant in GaAs. In 5, a longer line changed it by 0.016 eV (1%) on average. In 29 random cases, two searches from different seeds, one twice as wide and neither with exchanges of atoms, gave main values within 0.05 eV in 25. For a vacancy and an interstitial in SiC they differed by 0.6 and 0.7 eV (19 and 66%). In 6 cases the energy at some charge differed by over 0.1 eV, so the other charges and the levels are less sure. On 67 bindings in 14 semiconductors, r²SCAN in VASP differed by 0.024 eV (2%) on average, and at most by 0.18 eV (43%), for Cu in InP. That leaves out five in which VASP ended in another spin state, and those in which it gave no value. In 58 tests of r²SCAN, PBEsol and RPBE on small cells, these settings gave forces within 0.5% of those at 600 eV with the default cores.", "charge": {"at_the_core": -1, "in_the_perfect_crystal": -1}, "binding_energy_eV": {"r²SCAN": 0.54, "HSE06": 0.54, "dielectric-dependent r²SCAN hybrid": 0.53}, "agreement": "All find attraction. They span 0.01 eV, or 2% of their mean size.", "by_charge": {"+3": {"r²SCAN at the core": "leaves holes in a band", "r²SCAN in the perfect crystal": "not calculated"}, "+1": {"r²SCAN at the core": "4 Si at 2.58–2.63 Å, 0.0 μB, but not stable while the clean core is neutral, so the core itself may hold these carriers", "r²SCAN in the perfect crystal": "leaves holes in a band"}, "0": {"r²SCAN at the core": "4 Si at 2.57–2.62 Å, 1.0 μB", "r²SCAN in the perfect crystal": "4 Si at 2.51–2.55 Å, 1.0 μB", "binding_eV": {"r²SCAN": 0.72, "HSE06": 0.81}}, "−1": {"r²SCAN at the core": "4 Si at 2.52–2.65 Å, 0.0 μB", "r²SCAN in the perfect crystal": "4 Si at 2.51–2.52 Å, 0.0 μB", "binding_eV": {"r²SCAN": 0.54, "HSE06": 0.54}}}, "charge_levels": {"about": "Transitions between the charges that count, in eV above the perfect crystal's valence edge, so with no shallow, hydrogen-like ones. HSE06 has only the charges that r²SCAN makes stable in or near its gap, at the core or in the crystal. The core's are given only within the window in which the clean core stays neutral, as judged by the clean array's bands and by opening a bond to trap two carriers.", "r²SCAN": {"crystal's_gap": 0.77, "in_the_perfect_crystal": {"0/−1": 0.07}, "window": [0.21, 0.57], "at_the_core": {"0/−1": 0.26}, "binding_eV_with_the_Fermi_level_at_the_window's_ends": [0.59, 0.54]}, "HSE06": {"crystal's_gap": 1.15, "in_the_perfect_crystal": {"0/−1": 0.13}, "window": [0.22, 0.95], "at_the_core": {"0/−1": 0.41}, "binding_eV_with_the_Fermi_level_at_the_window's_ends": [0.72, 0.54]}}, "by_place": {"about": "r²SCAN's binding at each unlike place that it relaxed, with the charge −1 there and in the perfect crystal.", "columns": ["x from the core's middle (Å)", "y", "the clean site's volume (% over the crystal's)", "nearest atoms", "binding (eV)"], "rows": [[0.7, -0.6, 4.7, "4 Si at 2.52–2.65 Å", 0.54], [0.8, -0.5, 4.5, "4 Si at 2.51–2.64 Å", 0.53], [-2.8, -0.3, 4.8, "4 Si at 2.53–2.59 Å", 0.49], [0.6, -2.7, 4.9, "4 Si at 2.53–2.58 Å", 0.48], [2.7, 2.6, 1.9, "4 Si at 2.50–2.60 Å", 0.4], [-9.4, -9.8, 0.1, "4 Si at 2.52 Å", 0.01, "between the dislocations"], [-4.1, 0.5, -3.7, "4 Si at 2.48–2.57 Å", -0.07]]}, "structures_in_r²SCAN": {"about": "Of the main states. Atoms are given in Å from the guest, with z along the line, and at the core y normal to {111}. The crystal's nearest neighbours are 2.36 Å apart. A Löwdin charge depends on its basis, and suits only a comparison of the two places.", "clean_core": {"period_ang": 7.7, "in_7.70_ang_of_line": {"rings_of_3_4_5_or_7_atoms": {"5": 4, "7": 8}, "atoms_without_their_four_usual_neighbours": {}}, "shortest_and_longest_bonds_ang": {"Si–Si": [2.29, 2.52]}, "least_and_greatest_bond_angle_deg": [92, 126]}, "at_the_core": {"ang_from_the_core's_middle": 0.9, "clean_site's_Voronoi_volume_percent_over_the_crystal's": 4.7, "clean_site's_neighbours": {"Si": 4}, "electron's_potential_energy_at_the_clean_site_over_the_far_atoms'_eV": -0.16, "nearest_atoms": "4 Si at 2.52–2.65 Å", "ang_off_its_site": 0.09, "host_atoms_that_moved_over_0.3_bonds": 0, "Lowdin_charge_e": -0.04, "moment_added_to_the_cell_muB": 0.0, "charge_correction_eV": 0.06, "atoms": ["In 0.00 0.00 0.00", "Si -0.07 -2.49 0.33", "Si -1.62 1.17 1.53", "Si 2.18 0.95 1.04", "Si 0.07 -0.01 -2.64", "Si 3.34 0.13 -0.89", "Si 2.20 0.90 -2.77", "Si -1.41 3.33 0.53", "Si 1.10 -3.17 -1.53", "Si -2.31 -3.00 -0.19", "Si -3.66 0.19 1.13", "Si 1.05 -3.01 2.37", "Si -0.04 -2.24 -3.43", "Si 0.82 4.01 -0.14", "Si 3.27 -2.24 -1.21", "Si 2.04 3.25 1.64"]}, "in_the_perfect_crystal": {"nearest_atoms": "4 Si at 2.51–2.52 Å", "ang_off_its_site": 0.0, "host_atoms_that_moved_over_0.3_bonds": 0, "Lowdin_charge_e": -0.07, "moment_added_to_the_cell_muB": 0.0, "charge_correction_eV": 0.06, "atoms": ["In 0.00 0.00 0.00", "Si 1.19 -0.84 2.05", "Si 1.19 -0.84 -2.05", "Si -2.37 -0.84 0.00", "Si 0.00 2.52 0.00", "Si 0.02 -0.01 3.88", "Si 0.02 -0.01 -3.88", "Si -3.38 -0.01 1.93", "Si -2.26 -3.17 0.00", "Si -3.38 -0.01 -1.93", "Si -1.11 3.19 1.93", "Si 2.23 3.19 0.00", "Si -1.11 3.19 -1.93", "Si 1.13 -3.17 1.96", "Si 1.13 -3.17 -1.96", "Si 3.37 -0.01 1.96", "Si 3.37 -0.01 -1.96"]}}, "run_times": ["r²SCAN relaxation of the host alone in the dipole's cell, with a search for lower electronic states, in our DFT code (576 atoms): 301 s on 32 vCPUs (AMD EPYC).", "a search of a defect's sites and shapes, with the learned potential PET-MAD, 2 runs (576 atoms): 145 to 299 s each on 16 vCPUs (AMD EPYC, Intel Xeon).", "r²SCAN relaxation of the defect in the dipole's cell, with a search for lower electronic states, in our DFT code, 20 runs (576 atoms): 26 to 88 s each on one H100.", "relaxations with a learned potential, and not DFT, 7 runs (576 atoms): 3 to 10 s each on one shared H100.", "HSE06 single point of the defect in the dipole's cell, with a search for lower electronic states, in our DFT code, 4 runs (576 atoms): 46 to 67 s each on one H100.", "HSE06 single point of the host alone in the dipole's cell, with a search for lower electronic states, in our DFT code (576 atoms): 44 s on one H200.", "r²SCAN relaxation of carriers that the clean core traps, in the dipole's cell, with a search for lower electronic states, in our DFT code, 2 runs (576 atoms): 362 to 719 s each on 32 vCPUs (AMD EPYC).", "dielectric-dependent r²SCAN hybrid single point of the defect in the dipole's cell, with a search for lower electronic states, in our DFT code (576 atoms): 63 s on one H100.", "dielectric-dependent r²SCAN hybrid single point of the host alone in the dipole's cell, with a search for lower electronic states, in our DFT code (576 atoms): 59 s on one H200.", "r²SCAN relaxation of the host alone in the perfect supercell, with a search for lower electronic states, in our DFT code (576 atoms): 321 s on 32 vCPUs (AMD EPYC).", "r²SCAN relaxation of the defect in the perfect supercell, with a search for lower electronic states, in our DFT code, 3 runs (576 atoms): 489 to 1,860 s each on 32 vCPUs (AMD EPYC).", "HSE06 single point of the defect in the perfect supercell, with a search for lower electronic states, in our DFT code (576 atoms): 55 s on one H200.", "HSE06 single point of the host alone in the perfect supercell, with a search for lower electronic states, in our DFT code (576 atoms): 47 s on one H100.", "HSE06 single point of the defect in the perfect supercell, with a search for lower electronic states, in our DFT code (576 atoms): 46 s on one H100.", "dielectric-dependent r²SCAN hybrid single point of the defect in the perfect supercell, with a search for lower electronic states, in our DFT code (576 atoms): 61 s on one H200.", "dielectric-dependent r²SCAN hybrid single point of the host alone in the perfect supercell, with a search for lower electronic states, in our DFT code (576 atoms): 56 s on one H200."]}